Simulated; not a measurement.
{"formula": "LiSrAlF6", "space_group": "P-31c", "property": "relaxed structure and ground state", "method": {"name": "r²SCANh", "program": "dft", "in_general": "The crystal is relaxed with density functional theory in a plane-wave PAW code, using r²SCANh, a hybrid of r²SCAN with a tenth of exact exchange, with spin. DFT starts from a learned potential's guess (PET-MAD or PET-OMat) where that lies near the starting structure, and from the starting structure too where the guess goes far. A few collinear magnetic orders are tried wherever a moment survives, and the relaxation keeps the starting symmetry unless such an order lowers it. All this is at 0 K, for perfectly ordered crystals, without zero-point energy, spin–orbit coupling, a Hubbard U or long-range dispersion forces. Here r²SCAN relaxes each crystal first and searches its magnetic orders. r²SCANh then relaxes it again on a coarser k-mesh, and its energy is corrected to the usual mesh by the change that r²SCAN shows between the two. That leaves an error of about 2 meV per atom in an insulator, and up to 20 in a metal. Where both functionals give a crystal no moments and a gap of over 0.15 eV, and r²SCAN shows that the coarser mesh displaces its structure, that is corrected in the same way."}, "structure": {"cell": {"a": 5.05, "c": 10.278}, "sites": [["Li", "2c", "1/3", "2/3", 0.25], ["Sr", "2b", 0, 0, 0], ["Al", "2d", "2/3", "1/3", 0.25], ["F", "12i", 0.0294, 0.3862, 0.6493]], "relaxed_in": "r²SCANh", "starting_structure": "a calculated one from the Materials Project", "before_relaxation": {"space_group": "P-31c", "cell": {"a": 5.04, "c": 10.247}, "sites": [["Li", "2c", "1/3", "2/3", 0.25], ["Sr", "2b", 0, 0, 0], ["Al", "2d", "2/3", "1/3", 0.25], ["F", "12i", 0.0279, 0.3861, 0.649]]}}, "values": {"volume_Å3_per_atom": 12.61, "density_g_per_cm3": 3.45, "formation_energy_eV_per_atom": -3.908, "band_gap_eV": 9.44, "least_direct_gap_eV": 9.47, "magnetic_order": "none"}, "notes_on_the_results": {"notes": ["Relaxed LiSrAlF₆: space group P-31c, 18 atoms in the primitive cell, 12.61 Å³ per atom, 3.45 g/cm³", "Neighbours: Li has 6 F at 2.00 Å [LiF₆ octahedron, angles 75 to 96°]. Sr has 6 F at 2.43 Å [SrF₆ octahedron, angles 84 to 96°]. Al has 6 F at 1.81 Å [AlF₆ octahedron, angles 85 to 94°]. F has 1 Al at 1.81 Å, 1 Li at 2.00 Å and 1 Sr at 2.43 Å. The shortest Li–Al distance is 2.92 Å, Li–Sr 3.89 Å and Sr–Al 3.89 Å.", "Formation energy: −3.908 eV per atom, from bcc Li (space group Im-3m), fcc Sr (space group Fm-3m, ferromagnetic in the lowest state that our search found in r²SCANh, unlike the real metal; the moments lower it by about 15 meV per atom), fcc Al (space group Fm-3m) and F₂ molecules.", "Magnetism: no moments.", "r²SCAN had relaxed the crystal to 12.68 Å³ per atom.", "Band gap (r²SCANh): 9.44 eV, indirect, from a point near k = (0.21, 0.21, 0.41) to Γ. The least direct gap is 9.47 eV, at Γ. On this structure r²SCAN's gap is 8.38 eV, and its least direct gap is 8.41 eV. Here k is in the reciprocal axes of the conventional cell."]}, "run_times": {"this_calculation": ["r²SCAN single point, 4 runs (18 atoms): from 10 s (18 k-points) to 39 s (256 k-points) on 4 vCPUs (Intel Xeon), summing to 1.8 min.", "r²SCAN relaxation (18 atoms, 48 k-points, 5 steps): 27 s on 4 vCPUs (Intel Xeon).", "r²SCANh relaxation (18 atoms, 18 k-points, 4 steps): 15 s on 16 vCPUs (AMD EPYC).", "r²SCAN single point with band energies, 3 runs (18 atoms, 48 k-points): from 12 s (bands at 21 k-points) to 20 s (bands at 35 k-points) on 4 vCPUs (Intel Xeon), summing to 49 s.", "r²SCANh single point with band energies (18 atoms, 32 k-points, bands at 1 k-point): 19 s on 16 vCPUs (Intel Xeon).", "Together these used 21 vCPU-minutes."]}}